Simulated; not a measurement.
{"series": "Wet etching of Si(AsH₂)(SiH₃)(OH)–H, with 3 further water molecules", "what_changes": "the etchant", "about": "These values are gathered from the members' own records, and the series may have further members that aren't given here. A pair of members is compared in the methods that have both. The methods disagree on it if two put it in opposite orders, each by more than any stated margin, and it's otherwise too close to tell if one is within that margin. Signs are counted likewise. A percentage is null where the mean size is within the margin. Agreement between methods doesn't show that they're right.", "quantities": [{"quantity": "the free-energy barrier at 25 °C, in kJ/mol, as the largest rise from the separate reactants, their complex or an intermediate", "methods_and_checks": ["Each cluster is a free molecule, whose name gives the bond that breaks after a dash, or as atoms 1 and 2 of its SMILES, and one step's rate isn't a film's etch rate. The functionals' values are def2-TZVPD single points by PySCF 2.15.1, in SMD water unless another continuum is named, on B3LYP-D4's structures, which a learned potential proposed, and with B3LYP-D4's vibrations. Any CCSD(T) is Psi4 1.11's DLPNO, with MP2's correction to the basis limit and ωB97M-V's solvation. The separate reactants are the cluster alone, and the etchant with its waters, each at 1 mol/L but for water, which is pure. Every method's barrier is along the path whose top is the lowest found by ωB97M-V, though it may start from a minimum beside that path, and every method's highest free energy is on that same path, which needn't be the lowest by the other methods. These calculations missed their check against measurements. ωB97M-V's barriers are 13 kJ/mol (17%) off on average for molecules in water, and order 49 of 53 clearly different pairs rightly, but its differences are about as far off as the measured ones are large. Against films' etch rates it's 27 kJ/mol (30%) off for Si, Ge and their compounds, and 44 (54%) too low for metals' oxides. It orders only 24 of 35 clear pairs of films rightly, and wrongly makes nitride faster than silica in dilute HF, and Ge slower than Si in H₂O₂.", {"for": ["OH⁻"], "about": "Water's own path also runs in such a bath, so a barrier above water's doesn't mean that this etchant slows the step."}, {"for": ["H₂O₂, as an oxidant", "HO₂⁻, as an oxidant", "peracetic acid, as an oxidant"], "about": "In our oxidations by peroxides, ωB97M-V is on average 14 kJ/mol (about 12% of the barrier) above CCSD(T) at 100 highest saddles whose O–O is over 1.7 Å, by up to 49, but on average level with it at 292 shorter ones. So a barrier with a long O–O is probably too high, and its choice between two mechanisms with unlike O–O lengths is unreliable."}, {"for": ["H₂O₂, as an oxidant", "HO₂⁻, as an oxidant", "peracetic acid, as an oxidant"], "about": "The products' complex is the lowest oxidised form that was found, which may lie further steps beyond the last saddle."}], "members": [{"member": "water", "note": "Associative.", "ωB97M-V": 101.5, "PBE0-D3(BJ)": 88.7, "r²SCAN-D4": 81.9, "LC-ωPBE-D3(BJ)": 99.0, "ωB97M-V in C-PCM": 107.4}, {"member": "OH⁻", "note": "Associative.", "ωB97M-V": 57.2, "PBE0-D3(BJ)": 60.8, "r²SCAN-D4": 56.2, "LC-ωPBE-D3(BJ)": 61.6, "ωB97M-V in C-PCM": 49.3}, {"member": "HF", "note": "Associative.", "ωB97M-V": 67.0, "PBE0-D3(BJ)": 58.4, "r²SCAN-D4": 53.0, "LC-ωPBE-D3(BJ)": 68.2, "ωB97M-V in C-PCM": 71.0}, {"member": "F⁻", "note": "Associative.", "ωB97M-V": 85.6, "PBE0-D3(BJ)": 85.1, "r²SCAN-D4": 73.5, "LC-ωPBE-D3(BJ)": 96.1, "ωB97M-V in C-PCM": 79.7}, {"member": "HF₂⁻", "note": "Associative.", "ωB97M-V": 66.9, "PBE0-D3(BJ)": 61.0, "r²SCAN-D4": 50.4, "LC-ωPBE-D3(BJ)": 74.4, "ωB97M-V in C-PCM": 60.5}, {"member": "H₂O₂, as an oxidant", "note": "Oxidation in several steps.", "ωB97M-V": 126.7, "PBE0-D3(BJ)": 105.5, "r²SCAN-D4": 69.3, "LC-ωPBE-D3(BJ)": 142.0, "ωB97M-V in C-PCM": 131.1}, {"member": "HO₂⁻, as an oxidant", "note": "Oxidation in several steps.", "ωB97M-V": 77.5, "PBE0-D3(BJ)": 64.0, "r²SCAN-D4": 33.5, "LC-ωPBE-D3(BJ)": 102.8, "ωB97M-V in C-PCM": 72.9}, {"member": "peracetic acid, as an oxidant", "note": "Oxidation in one step.", "ωB97M-V": 116.1, "PBE0-D3(BJ)": 94.2, "r²SCAN-D4": 61.1, "LC-ωPBE-D3(BJ)": 131.5, "ωB97M-V in C-PCM": 126.8}], "agreement": {"margin": 4.0, "all methods": {"on_each_member's_sign": {"agree": 8, "disagree": 0}, "on_each_pair's_order": {"agree": 15, "disagree": 10, "too_close_to_tell": 3}}, "PBE0-D3(BJ) against ωB97M-V": {"on_each_member's_sign": {"agree": 8, "disagree": 0}, "on_each_pair's_order": {"agree": 22, "disagree": 0, "too_close_to_tell": 6}, "mean_difference": -10.1, "mean_absolute_difference_as_percent_of_the_mean_size": 12.6, "mean_absolute_difference_in_changes_between_members_as_percent_of_their_mean_size": 36.6}, "r²SCAN-D4 against ωB97M-V": {"on_each_member's_sign": {"agree": 8, "disagree": 0}, "on_each_pair's_order": {"agree": 18, "disagree": 8, "too_close_to_tell": 2}, "mean_difference": -27.4, "mean_absolute_difference_as_percent_of_the_mean_size": 31.4, "mean_absolute_difference_in_changes_between_members_as_percent_of_their_mean_size": 83.2}, "LC-ωPBE-D3(BJ) against ωB97M-V": {"on_each_member's_sign": {"agree": 8, "disagree": 0}, "on_each_pair's_order": {"agree": 24, "disagree": 1, "too_close_to_tell": 3}, "mean_difference": 9.64, "mean_absolute_difference_as_percent_of_the_mean_size": 11.8, "mean_absolute_difference_in_changes_between_members_as_percent_of_their_mean_size": 35.7}, "ωB97M-V in C-PCM against ωB97M-V": {"on_each_member's_sign": {"agree": 8, "disagree": 0}, "on_each_pair's_order": {"agree": 26, "disagree": 0, "too_close_to_tell": 2}, "mean_difference": 0.025, "mean_absolute_difference_as_percent_of_the_mean_size": 7.1, "mean_absolute_difference_in_changes_between_members_as_percent_of_their_mean_size": 27.4}}}, {"quantity": "the path's highest free energy above the separate reactants at 25 °C, in kJ/mol", "methods_and_checks": ["Each cluster is a free molecule, whose name gives the bond that breaks after a dash, or as atoms 1 and 2 of its SMILES, and one step's rate isn't a film's etch rate. The functionals' values are def2-TZVPD single points by PySCF 2.15.1, in SMD water unless another continuum is named, on B3LYP-D4's structures, which a learned potential proposed, and with B3LYP-D4's vibrations. Any CCSD(T) is Psi4 1.11's DLPNO, with MP2's correction to the basis limit and ωB97M-V's solvation. The separate reactants are the cluster alone, and the etchant with its waters, each at 1 mol/L but for water, which is pure. Every method's barrier is along the path whose top is the lowest found by ωB97M-V, though it may start from a minimum beside that path, and every method's highest free energy is on that same path, which needn't be the lowest by the other methods. These calculations missed their check against measurements. ωB97M-V's barriers are 13 kJ/mol (17%) off on average for molecules in water, and order 49 of 53 clearly different pairs rightly, but its differences are about as far off as the measured ones are large. Against films' etch rates it's 27 kJ/mol (30%) off for Si, Ge and their compounds, and 44 (54%) too low for metals' oxides. It orders only 24 of 35 clear pairs of films rightly, and wrongly makes nitride faster than silica in dilute HF, and Ge slower than Si in H₂O₂.", {"for": ["OH⁻"], "about": "Water's own path also runs in such a bath, so a barrier above water's doesn't mean that this etchant slows the step."}, {"for": ["H₂O₂, as an oxidant", "HO₂⁻, as an oxidant", "peracetic acid, as an oxidant"], "about": "In our oxidations by peroxides, ωB97M-V is on average 14 kJ/mol (about 12% of the barrier) above CCSD(T) at 100 highest saddles whose O–O is over 1.7 Å, by up to 49, but on average level with it at 292 shorter ones. So a barrier with a long O–O is probably too high, and its choice between two mechanisms with unlike O–O lengths is unreliable."}, {"for": ["H₂O₂, as an oxidant", "HO₂⁻, as an oxidant", "peracetic acid, as an oxidant"], "about": "The products' complex is the lowest oxidised form that was found, which may lie further steps beyond the last saddle."}], "members": [{"member": "water", "ωB97M-V": 101.5, "PBE0-D3(BJ)": 88.7, "r²SCAN-D4": 81.9, "LC-ωPBE-D3(BJ)": 99.0, "ωB97M-V in C-PCM": 107.4}, {"member": "OH⁻", "ωB97M-V": 44.6, "PBE0-D3(BJ)": 45.9, "r²SCAN-D4": 38.2, "LC-ωPBE-D3(BJ)": 51.9, "ωB97M-V in C-PCM": 32.6}, {"member": "HF", "ωB97M-V": 67.0, "PBE0-D3(BJ)": 58.4, "r²SCAN-D4": 53.0, "LC-ωPBE-D3(BJ)": 68.2, "ωB97M-V in C-PCM": 71.0}, {"member": "F⁻", "ωB97M-V": 85.6, "PBE0-D3(BJ)": 85.1, "r²SCAN-D4": 73.5, "LC-ωPBE-D3(BJ)": 96.1, "ωB97M-V in C-PCM": 79.7}, {"member": "HF₂⁻", "ωB97M-V": 66.9, "PBE0-D3(BJ)": 61.0, "r²SCAN-D4": 50.4, "LC-ωPBE-D3(BJ)": 74.4, "ωB97M-V in C-PCM": 60.5}, {"member": "H₂O₂, as an oxidant", "ωB97M-V": 126.7, "PBE0-D3(BJ)": 105.5, "r²SCAN-D4": 69.3, "LC-ωPBE-D3(BJ)": 142.0, "ωB97M-V in C-PCM": 131.1}, {"member": "HO₂⁻, as an oxidant", "ωB97M-V": 77.5, "PBE0-D3(BJ)": 60.8, "r²SCAN-D4": 27.6, "LC-ωPBE-D3(BJ)": 102.8, "ωB97M-V in C-PCM": 64.4}, {"member": "peracetic acid, as an oxidant", "ωB97M-V": 116.1, "PBE0-D3(BJ)": 94.2, "r²SCAN-D4": 61.1, "LC-ωPBE-D3(BJ)": 131.5, "ωB97M-V in C-PCM": 126.8}], "agreement": {"margin": 4.0, "all methods": {"on_each_member's_sign": {"agree": 8, "disagree": 0}, "on_each_pair's_order": {"agree": 17, "disagree": 9, "too_close_to_tell": 2}}, "PBE0-D3(BJ) against ωB97M-V": {"on_each_member's_sign": {"agree": 8, "disagree": 0}, "on_each_pair's_order": {"agree": 24, "disagree": 0, "too_close_to_tell": 4}, "mean_difference": -10.8, "mean_absolute_difference_as_percent_of_the_mean_size": 13.0, "mean_absolute_difference_in_changes_between_members_as_percent_of_their_mean_size": 32.4}, "r²SCAN-D4 against ωB97M-V": {"on_each_member's_sign": {"agree": 8, "disagree": 0}, "on_each_pair's_order": {"agree": 20, "disagree": 7, "too_close_to_tell": 1}, "mean_difference": -28.9, "mean_absolute_difference_as_percent_of_the_mean_size": 33.7, "mean_absolute_difference_in_changes_between_members_as_percent_of_their_mean_size": 73.2}, "LC-ωPBE-D3(BJ) against ωB97M-V": {"on_each_member's_sign": {"agree": 8, "disagree": 0}, "on_each_pair's_order": {"agree": 24, "disagree": 1, "too_close_to_tell": 3}, "mean_difference": 10.0, "mean_absolute_difference_as_percent_of_the_mean_size": 12.4, "mean_absolute_difference_in_changes_between_members_as_percent_of_their_mean_size": 31.4}, "ωB97M-V in C-PCM against ωB97M-V": {"on_each_member's_sign": {"agree": 8, "disagree": 0}, "on_each_pair's_order": {"agree": 25, "disagree": 1, "too_close_to_tell": 2}, "mean_difference": -1.55, "mean_absolute_difference_as_percent_of_the_mean_size": 9.1, "mean_absolute_difference_in_changes_between_members_as_percent_of_their_mean_size": 32.0}}}, {"quantity": "the free energy of the whole reaction with the neutral reagent, between separate molecules with no explicit water at 25 °C, in kJ/mol", "methods_and_checks": ["Each cluster is a free molecule, whose name gives the bond that breaks after a dash, or as atoms 1 and 2 of its SMILES, and one step's rate isn't a film's etch rate. The functionals' values are def2-TZVPD single points by PySCF 2.15.1, in SMD water unless another continuum is named, on B3LYP-D4's structures, which a learned potential proposed, and with B3LYP-D4's vibrations. Any CCSD(T) is Psi4 1.11's DLPNO, with MP2's correction to the basis limit and ωB97M-V's solvation. The separate reactants are the cluster alone, and the etchant with its waters, each at 1 mol/L but for water, which is pure.", "Against eight measured equilibria, ωB97M-V's net reactions are 28 kJ/mol (109%) too favourable for the four in which HF replaces a borate's OH, and 6 (47%) off on average for the rest.", {"for": ["HF"], "about": "Against the NBS tables (Wagman et al., J. Phys. Chem. Ref. Data 11, Suppl. 2, 1982), ωB97M-V in SMD hydrates a lone HF 14 kJ/mol (43%) too weakly, and a water 4 kJ/mol (16%) too strongly, which by itself makes the side with HF too high."}], "members": [{"member": "water", "ωB97M-V": -78.6, "PBE0-D3(BJ)": -70.4, "r²SCAN-D4": -83.0, "LC-ωPBE-D3(BJ)": -74.6, "CCSD(T)": -76.4, "ωB97M-V in C-PCM": -86.3}, {"member": "HF", "ωB97M-V": -113.5, "PBE0-D3(BJ)": -103.0, "r²SCAN-D4": -119.3, "LC-ωPBE-D3(BJ)": -107.2, "CCSD(T)": -110.7, "ωB97M-V in C-PCM": -117.2}, {"member": "H₂O₂, as an oxidant", "ωB97M-V": -436.1, "PBE0-D3(BJ)": -428.6, "r²SCAN-D4": -432.2, "LC-ωPBE-D3(BJ)": -436.6, "CCSD(T)": -446.7, "ωB97M-V in C-PCM": -433.9}, {"member": "peracetic acid, as an oxidant", "ωB97M-V": -439.5, "PBE0-D3(BJ)": -429.6, "r²SCAN-D4": -426.0, "LC-ωPBE-D3(BJ)": -441.0, "CCSD(T)": -447.4, "ωB97M-V in C-PCM": -435.3}], "agreement": {"margin": 4.0, "all methods": {"on_each_member's_sign": {"agree": 4, "disagree": 0}, "on_each_pair's_order": {"agree": 5, "disagree": 1}}, "PBE0-D3(BJ) against ωB97M-V": {"on_each_member's_sign": {"agree": 4, "disagree": 0}, "on_each_pair's_order": {"agree": 5, "disagree": 0, "too_close_to_tell": 1}, "mean_difference": 9.02, "mean_absolute_difference_as_percent_of_the_mean_size": 3.4, "mean_absolute_difference_in_changes_between_members_as_percent_of_their_mean_size": 0.8}, "r²SCAN-D4 against ωB97M-V": {"on_each_member's_sign": {"agree": 4, "disagree": 0}, "on_each_pair's_order": {"agree": 5, "disagree": 0, "too_close_to_tell": 1}, "mean_difference": 1.8, "mean_absolute_difference_as_percent_of_the_mean_size": 2.6, "mean_absolute_difference_in_changes_between_members_as_percent_of_their_mean_size": 4.7}, "LC-ωPBE-D3(BJ) against ωB97M-V": {"on_each_member's_sign": {"agree": 4, "disagree": 0}, "on_each_pair's_order": {"agree": 5, "disagree": 0, "too_close_to_tell": 1}, "mean_difference": 2.07, "mean_absolute_difference_as_percent_of_the_mean_size": 1.2, "mean_absolute_difference_in_changes_between_members_as_percent_of_their_mean_size": 2.0}, "CCSD(T) against ωB97M-V": {"on_each_member's_sign": {"agree": 4, "disagree": 0}, "on_each_pair's_order": {"agree": 5, "disagree": 0, "too_close_to_tell": 1}, "mean_difference": -3.37, "mean_absolute_difference_as_percent_of_the_mean_size": 2.2, "mean_absolute_difference_in_changes_between_members_as_percent_of_their_mean_size": 3.6}, "ωB97M-V in C-PCM against ωB97M-V": {"on_each_member's_sign": {"agree": 4, "disagree": 0}, "on_each_pair's_order": {"agree": 5, "disagree": 0, "too_close_to_tell": 1}, "mean_difference": -1.25, "mean_absolute_difference_as_percent_of_the_mean_size": 1.7, "mean_absolute_difference_in_changes_between_members_as_percent_of_their_mean_size": 3.0}}}]}